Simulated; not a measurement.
{"subject": "GaAlAs₂ with Mg on 3.12% of the Al sites (3.4×10²⁰ cm⁻³)", "series": ["Dopants on 3.12% of the Al sites of GaAlAs₂ (3.4×10²⁰ cm⁻³)", "Mg on Al in GaAlAs₂"], "host": {"name": "GaAlAs₂", "space_group": "P-4m2", "conventional_vectors_ang": {"a": [0.0, -4.014, 0.0], "b": [4.014, 0.0, 0.0], "c": [0.0, 0.0, 5.669]}, "about": "Its lattice was relaxed beforehand in our DFT code, with r²SCAN. It's an ordered model of an alloy whose real crystals are usually disordered.", "conduction_edge_at": "R", "valence_edge_at": "Γ"}, "cell": {"about": "One neutral dopant in a periodic cell with the undoped lattice, so the dopants form an ordered array, all of them substitutional, with no pairs, clusters or compensating defects. It doesn't show whether so much can be dissolved, or how much of it would be active in a real sample. In particular, one neutral dopant can't form a negative DX centre by taking another's electron.", "formula": "Ga32Al31As64Mg", "nearest_dopants_apart_ang": 16.0, "vectors_ang": [[8.028, 8.028, 11.338], [8.028, -8.028, -11.338], [-8.028, 8.028, -11.338]]}, "structure": {"method": "r²SCAN in VASP 6.6.1 (our patched build), on a k-mesh of 3×3×3, through Γ, with our own optimiser. PBEsol first relaxed 6 starts with no symmetry in a cell of 64 atoms: the dopant on its site, with its neighbours moved out or in, with a bond broken in either of two ways, and shaken. r²SCAN then relaxed the lowest few there, each with the symmetry that it nearly had, and the best once more with no symmetry and a bond stretched. The lowest, and up to three others that might be lower at this concentration, were then relaxed in this cell. A form with less symmetry is taken only if it's lower by about 0.03 eV. In r²SCAN, a dopant whose valence differs from the replaced atom's began with a moment, and unless one is given lost it, or was lower without it. A hybrid's own relaxation, which wasn't run, might trap a carrier that this leaves free.", "site": "Al site, beside 4 As", "point_group": "-42m", "keeps_the_site's_symmetry": true, "dopant's_move_ang": 0.0, "bonds_ang": ["As 2.538", "As 2.538", "As 2.538", "As 2.538"], "the_replaced_atom's_bonds_ang": ["As 2.454", "As 2.454", "As 2.454", "As 2.454"], "atoms_near_the_dopant_ang": ["Mg 0.000 0.000 0.000", "As -2.076 0.000 -1.460", "As 0.000 -2.076 1.460", "As 0.000 2.076 1.460", "As 2.076 0.000 -1.460", "Ga -2.027 -1.992 -2.840", "Ga -1.992 -2.028 2.840", "Ga -2.027 1.992 -2.840", "Ga 1.992 -2.027 2.840", "Ga 2.028 -1.992 -2.840", "Ga -1.992 2.027 2.840", "Ga 1.992 2.027 2.840", "Ga 2.028 1.992 -2.840", "Al 0.000 4.020 0.021", "Al 4.020 0.000 -0.021", "Al 0.000 -4.020 0.021", "Al -4.020 0.000 -0.021"]}, "lattice_strain": {"method": "r²SCAN in VASP 6.6.1 (our patched build): the doped cell's stress, less the undoped cell's and corrected for the plane waves' cutoff and the forces left on its atoms, over the host's stiffness. This is the strain that would free the cell, to first order, averaged over the dopant's orientations. It includes the free carriers' own effect. The bands below are at the undoped lattice, and the gap's further change is the undoped host's under this strain, in r²SCAN.", "known_error": "Against measured lattices, for 17 dopants in Si, Ge, diamond, GaAs, GaSb and two oxides, the median error in the strain over the dopants' density was 0.25 Å³, or 9%, with every sign right, which passed our check. In those oxides, Nb's in SrTiO₃ was 1% too large, and Sn's in In₂O₃ 37% too small. It has no layered host.", "mean_linear_strain_percent": 0.08, "by_axis_percent": {"across c": 0.065, "along c": 0.11}, "linear_strain_over_the_dopants'_density_ang3": 2.33, "gap's_further_change_eV": -0.009}, "bands": {"method": "Each method is a self-consistent run in VASP 6.6.1 (our patched build) on the structure above, with a Gaussian smearing of 0.08 eV and no spin–orbit coupling. Our own script unfolds its orbitals by projecting them on the host's Bloch states. A doped cell's band edge is where most of the weight of the host's edge state has gone, so the dopant's own states may lie in the gap beyond it. Where the dopant splits degenerate states, an edge or valley is the mean of those that fold onto one k-point of the cell. Changes are from the same cell with no dopant, and an edge's own shift is against the mean potential at the cores of the host's atoms beyond the dopant's neighbours. A share on an atom is that of the weight within all the atoms' spheres. Carriers count as free where over half of their orbital (or 35%, if that gives a whole number of them) lies on the host's few states nearest the edge, or nearly all on its nearest dozen, and the edge itself holds some. Two filled orbitals that share one such state evenly count as one. The plane waves reach 430 eV, with the PAW files Al_GW, As_GW, Ga_d_GW and Mg_GW. The undoped host's Fermi surface for that many carriers comes from fine k-meshes of its primitive cell, in the same method, at 0 K, and gives the rigid bands' values. The unfolded band's shift and slope at 4 pairs of k-points then give the values with the dopant, and those with the same carriers in a uniform background in its place. Those points lie away from the array's Bragg planes, on HSE06's surface for the nearest of 0.5, 1, 2 or 3 carriers in the cell. An ordered array also slows an orbital just by mixing in the host's states that it folds nearby, as a random alloy wouldn't. So the slope is divided by that which the same mixture of up to 14 of the nearest would have in the rigid bands. The Fermi level and the edges keep the array's repulsion between those states, except among nearly level ones, whose mean is taken. The optical mass is ne²/ε₀ωp², with ωp unscreened, so a measured plasma edge lies lower by about √ε∞. It has no enhancement by phonons. None of these functionals has the carriers' dynamical screening, which narrows a real doped crystal's gap, and only the hybrid has part of their exchange. The absorption edge is the lowest vertical transition that the carriers don't block, whether or not it's allowed, with no excitons or band tails. The band that holds no carriers is taken to shift as its edge does. The array folds host states near the valence edge onto each other, and the dopant's self-consistent potential mixes them. The scattering potential is the root-mean-square matrix element between those that first become nearly level, about 0.17 eV from the edge and 0.48 Å⁻¹ apart, times the cell's volume. Where a second band is nearly level at the same wavevector, the mean includes the element with it too, which may be zero by symmetry. In the Born approximation the rate of scattering between them goes as its square. It isn't a mobility, and says nothing of scattering between other states. It's left out where the dopant mixes them strongly with further levels.", "known_error": "The masses missed our check against measured plasma energies: for 10 pairs of host and dopant, HSE06's median error was 32%, and the meta-GGAs' 19 to 34%. In HSE06, Mo in In₂O₃ got no mass, and counts as a miss. P in Ge was within 1%, Sn in In₂O₃ about 10% too light, C in GaAs 45% too heavy, and Nb in SrTiO₃ 65% too light. Two labs' masses for Al in ZnO themselves differ by a factor of 1.8. The rise of the absorption edge, or of the Fermi level over the valence edge, missed our check: for 10 donors in oxides and GaN, HSE06's was always above the measured one, by a median of 0.24 eV, or 82%, and the meta-GGAs' by 0.23 to 0.29 eV. It had the right order in 39 of the 41 pairs of one lab's samples that differ by over 0.05 eV. The gap's narrowing by carriers missed our check: for Si in β-Ga₂O₃ and Zn in GaAs, HSE06 gave only about 12% of that inferred from measurements, and the meta-GGAs about 5%. In our tests on F in ZnO and Al in Si, a cutoff of 620 eV with finer grids moved the meta-GGAs' change of gap, Fermi level and mass by at most 1%. For Al in 54 atoms of Si, a finer k-mesh moved HSE06's by 3%, 1% and under 1%. The array's shape matters. For 147 dopants in two shapes of cell, scaled to one concentration, r²SCAN's change of gap differed by a median of 0.012 eV (28% of it), and for one in ten by over 0.04 eV, or more than its own size. Between two shapes of cell, for 120 donors and acceptors in r²SCAN, the dopant's effect on the Fermi level differed by a median of 0.006 eV (2% of its depth), and for one in ten by over 0.04 eV (9%). Its effect on the mass differed by under 4% of the mass for nine in ten.", "r²SCAN, a meta-GGA": {"k_mesh": "3×3×3, through Γ", "spin": "It was run without spin.", "outcome": "Each dopant gives 1 free hole to the host's valence band, or 3.4×10²⁰ cm⁻³.", "undoped_gap_eV": 1.448, "gap_change_eV": -0.03, "conduction_edge": {"shift_eV": 0.02, "weight_kept_percent": 99, "on_the_dopant_percent": 0.0}, "valence_edge": {"shift_eV": 0.049, "weight_kept_percent": 94, "on_the_dopant_percent": 0.4}, "next_valleys": [{"band": "conduction", "at": "Γ", "from_the_edge_when_undoped_eV": 0.074, "change_eV": -0.003}, {"band": "conduction", "at": "0.94 of the way from Γ to M", "from_the_edge_when_undoped_eV": 0.304, "change_eV": 0.005}], "free_holes": {"with_the_dopant": {"fermi_level_below_the_valence_edge_eV": 0.115, "fermi_level_below_the_conduction_edge_eV": 1.533, "optical_mass_in_electron_masses": 0.488, "unscreened_plasma_energy_eV": 0.983}, "undoped_in_a_uniform_background": {"gap_change_eV": 0.007, "fermi_level_below_the_valence_edge_eV": 0.121, "absorption_edge's_rise_eV": 0.165, "optical_mass_in_electron_masses": 0.461, "unscreened_plasma_energy_eV": 1.01}, "undoped_with_rigid_bands": {"fermi_level_below_the_valence_edge_eV": 0.122, "absorption_edge's_rise_eV": 0.161, "optical_mass_in_electron_masses": 0.46, "optical_mass_by_axis": {"across c": 0.461, "along c": 0.458}, "unscreened_plasma_energy_eV": 1.01, "states_at_the_fermi_level_per_eV_cm3": 4.7e+21}, "rigid_bands'_change_with_spin_orbit_coupling": {"fermi_level's_depth_eV": 0.074, "optical_mass_percent": 24}}, "band_at_the_fermi_surface": {"slope_over_the_undoped_band's": 0.94, "at_each_pair_of_k_points": [0.95, 0.94, 0.94, 0.94], "with_only_the_seven_nearest_put_down_to_the_array": 0.94, "with_the_array's_own_slowing": 0.9, "weight_kept_percent": 90, "on_the_dopant_percent": 0.6, "mostly_in_its_shell": "p", "on_the_replaced_atom_when_undoped_percent": 0.2}, "scattering_potential_for_holes_eV_ang3": 45.0, "notes": ["It's given no absorption edge with the dopant, since the conduction band wasn't followed at that transition's k-point."]}, "TASK, a meta-GGA made for band gaps": {"k_mesh": "3×3×3, through Γ", "spin": "It was run without spin.", "outcome": "Each dopant gives 1 free hole to the host's valence band, or 3.4×10²⁰ cm⁻³.", "undoped_gap_eV": 1.992, "gap_change_eV": -0.028, "conduction_edge": {"shift_eV": 0.028, "weight_kept_percent": 99, "on_the_dopant_percent": 0.0}, "valence_edge": {"shift_eV": 0.057, "weight_kept_percent": 94, "on_the_dopant_percent": 0.4}, "next_valleys": [{"band": "conduction", "at": "Γ", "from_the_edge_when_undoped_eV": 0.161, "change_eV": -0.006}, {"band": "conduction", "at": "0.94 of the way from Γ to M", "from_the_edge_when_undoped_eV": 0.354, "change_eV": 0.001}], "free_holes": {"with_the_dopant": {"fermi_level_below_the_valence_edge_eV": 0.118, "fermi_level_below_the_conduction_edge_eV": 2.082, "optical_mass_in_electron_masses": 0.487, "unscreened_plasma_energy_eV": 0.984}, "undoped_in_a_uniform_background": {"gap_change_eV": 0.007, "fermi_level_below_the_valence_edge_eV": 0.126, "optical_mass_in_electron_masses": 0.458, "unscreened_plasma_energy_eV": 1.02}, "undoped_with_rigid_bands": {"fermi_level_below_the_valence_edge_eV": 0.126, "optical_mass_in_electron_masses": 0.457, "optical_mass_by_axis": {"across c": 0.459, "along c": 0.453}, "unscreened_plasma_energy_eV": 1.02, "states_at_the_fermi_level_per_eV_cm3": 4.5e+21}}, "band_at_the_fermi_surface": {"slope_over_the_undoped_band's": 0.94, "at_each_pair_of_k_points": [0.94, 0.94, 0.94, 0.94], "with_only_the_seven_nearest_put_down_to_the_array": 0.93, "with_the_array's_own_slowing": 0.9, "weight_kept_percent": 90, "on_the_dopant_percent": 0.5, "mostly_in_its_shell": "p", "on_the_replaced_atom_when_undoped_percent": 0.2}, "scattering_potential_for_holes_eV_ang3": 44.0}, "LAK, a meta-GGA made for gaps and bonding": {"k_mesh": "3×3×3, through Γ", "spin": "It was run without spin.", "outcome": "Each dopant gives 1 free hole to the host's valence band, or 3.4×10²⁰ cm⁻³.", "undoped_gap_eV": 1.812, "gap_change_eV": -0.033, "conduction_edge": {"shift_eV": 0.02, "weight_kept_percent": 99, "on_the_dopant_percent": 0.0}, "valence_edge": {"shift_eV": 0.053, "weight_kept_percent": 94, "on_the_dopant_percent": 0.5}, "next_valleys": [{"band": "conduction", "at": "Γ", "from_the_edge_when_undoped_eV": 0.144, "change_eV": -0.004}, {"band": "conduction", "at": "0.94 of the way from Γ to M", "from_the_edge_when_undoped_eV": 0.248, "change_eV": 0.006}], "free_holes": {"with_the_dopant": {"fermi_level_below_the_valence_edge_eV": 0.113, "fermi_level_below_the_conduction_edge_eV": 1.891, "optical_mass_in_electron_masses": 0.508, "unscreened_plasma_energy_eV": 0.963}, "undoped_in_a_uniform_background": {"gap_change_eV": 0.004, "fermi_level_below_the_valence_edge_eV": 0.12, "absorption_edge's_rise_eV": 0.139, "optical_mass_in_electron_masses": 0.477, "unscreened_plasma_energy_eV": 0.995}, "undoped_with_rigid_bands": {"fermi_level_below_the_valence_edge_eV": 0.12, "absorption_edge's_rise_eV": 0.136, "optical_mass_in_electron_masses": 0.476, "optical_mass_by_axis": {"across c": 0.476, "along c": 0.475}, "unscreened_plasma_energy_eV": 0.996, "states_at_the_fermi_level_per_eV_cm3": 4.6e+21}}, "band_at_the_fermi_surface": {"slope_over_the_undoped_band's": 0.94, "at_each_pair_of_k_points": [0.94, 0.94, 0.94, 0.94], "with_only_the_seven_nearest_put_down_to_the_array": 0.93, "with_the_array's_own_slowing": 0.89, "weight_kept_percent": 89, "on_the_dopant_percent": 0.7, "mostly_in_its_shell": "p", "on_the_replaced_atom_when_undoped_percent": 0.3}, "scattering_potential_for_holes_eV_ang3": 42.0, "notes": ["It's given no absorption edge with the dopant, since the conduction band wasn't followed at that transition's k-point."]}, "no_result": {"HSE06": "It wasn't run in this cell."}, "agreement": "The methods agree on the number of free carriers. At the undoped lattice the gap narrows in r²SCAN, TASK and LAK. Against the rigid bands', the optical mass changes by no more than 8% in r²SCAN, TASK and LAK."}, "run_times": ["PBEsol relaxation of a doped cell in VASP, 6 runs (64 atoms): 220 to 413 s each on 8 vCPUs (AMD EPYC, Intel Xeon).", "r²SCAN relaxation of a doped cell in VASP, 3 runs (64 to 128 atoms): 1,226 to 7,975 s each on 32 vCPUs (AMD EPYC, Intel Xeon).", "r²SCAN bands of the doped cell in VASP (128 atoms): 3,049 s on 32 vCPUs (Intel Xeon).", "r²SCAN bands of the undoped cell in VASP (128 atoms): 3,689 s on 32 vCPUs (AMD EPYC).", "r²SCAN bands of the undoped cell with carriers in a uniform background in VASP (128 atoms): 3,928 s on 32 vCPUs (AMD EPYC).", "TASK bands of the doped cell in VASP (128 atoms): 5,107 s on 32 vCPUs (AMD EPYC).", "TASK bands of the undoped cell in VASP (128 atoms): 3,321 s on 32 vCPUs (AMD EPYC).", "TASK bands of the undoped cell with carriers in a uniform background in VASP (128 atoms): 4,847 s on 32 vCPUs (AMD EPYC).", "LAK bands of the doped cell in VASP (128 atoms): 2,432 s on 32 vCPUs (AMD EPYC).", "LAK bands of the undoped cell in VASP (128 atoms): 3,050 s on 32 vCPUs (Intel Xeon).", "LAK bands of the undoped cell with carriers in a uniform background in VASP (128 atoms): 3,366 s on 32 vCPUs (AMD EPYC).", "r²SCAN stress of the doped cell in VASP (128 atoms): 3,205 s on 32 vCPUs (Intel Xeon).", "r²SCAN stress of the undoped cell in VASP (128 atoms): 5,130 s on 32 vCPUs (AMD EPYC)."]}